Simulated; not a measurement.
{"material": "amorphous SiO₂/largely crystalline HfO₂ with an oxide layer of 50% Be and 50% P", "family": "dipole layers between amorphous silica and largely crystalline hafnia", "design": {"dopant": "Be", "codopant": "P", "share": 50}, "added_cations_1e14_per_cm2": {"Be": 3.63, "P": 3.63}, "method": "Learned potentials made this structure. NEP89 quenched the two films, and PET-MAD relaxed them, and then, with every mass set to 25 u, melted the middle of the stack at 5000 K, held it at 3200 K for 4.5 ps, cooled it to 1400 K in 9 ps and then to 100 K, and relaxed it. r²SCAN at 500 eV (PAW, Γ point, dipole correction) then relaxed it for up to 12 steps, towards 0.12 eV/Å. Atoms tagged 0 stayed where the potentials put them, and those tagged 2 moved as one body. The undoped stacks' and crystalline oxides' values were calculated beforehand in the DFT code, with the same PAW files. A threshold shift is the vacuum step of a blank, which is the same stack with a layer of HfO₂, less this stack's. In trials with P alone, no chain of bonds joined the silica to the hafnia in 3 of 16 cells. The shift of such a cell is that of two separate faces with the oxide between them, and not of a bonded gate stack.", "check_against_measurements": "This method missed its check: for six elements, differences between mean shifts were 0.32 V off, where 0.25 was allowed and predicting no change gives 0.44. That supports a large change's direction, and not its size. The other quantities are unchecked. No measured shift was compared for Be. No measured shift was compared for P.", "limits": "There is no silicon channel, gate metal or fixed charge, and the layer was put at the interface by hand. The potentials have no explicit long-range electrostatics. PET-MAD's energies favour large dipoles more than r²SCAN's do, so it probably exaggerates differences between layers. The slab's free faces can set its gap. The melt's height is fixed by an assumed volume for each oxide, which the added thickness mostly repeats.", "note": "This is one small glass. Its step scatters from glass to glass by 0.6 to 1.2 V, depending on the layer, so only the mean of many is a prediction. A state's shares are as the DFT code divides it among the atoms, and another division would give other shares.", "zero_of_the_shifts": "The blank only adds HfO₂ to HfO₂, which should shift nothing, yet its vacuum step lies 0.26 ± 0.05 V from that of the stack with no layer, for an unknown cause. So the zero of these shifts is unsure by about that much, and those from the blank were mostly more negative than the measured ones. This layer's mean shift is negative from the blank and positive from the stack with no layer, so the calculation doesn't show which way it moves a threshold.", "threshold_shift_of_all_cells_V": {"mean": -0.254, "standard_error": 0.106, "cells": 126, "mean_from_the_stack_with_no_layer": 0.026}, "r2SCAN": {"vacuum_step_hafnia_less_silica_eV": 0.583, "slab_gap_eV": 1.362, "highest_filled_state_shares": {"O": 0.96, "Si": 0.0, "Hf": 0.04, "P": 0.0, "Be": 0.0}, "lowest_empty_state_shares": {"O": 0.43, "Si": 0.57, "Hf": 0.0, "P": 0.0, "Be": 0.0}, "threshold_shift_V": -1.61, "largest_force_left_eV_per_angstrom": 0.104, "dopants": {"Be": {"effective_coordination_number": 3.27, "oxygen_bond_angstrom": 1.591, "share_of_its_oxygens_on_Si": 0.46, "share_of_its_oxygens_on_Hf": 0.46}, "P": {"effective_coordination_number": 3.92, "oxygen_bond_angstrom": 1.541, "share_of_its_oxygens_on_Si": 0.31, "share_of_its_oxygens_on_Hf": 0.5}}, "Si_O_Si_bridges": 41, "oxygens_on_one_Si": 13, "O_O_bonds": 0}, "structure_from_the_learned_potentials": {"cell_angstrom": [10.5, 10.5, 29.0], "elements": "O Si O Si O O O O O O Si O Si O O O O Si O Si O O O Si O O Si O O O O Si Si Si O O Si O Si O O O O O O O Si Si Si O Si O Si Si O Si O O O O Si O Si Si O O O O O O Si O O Hf O O O O O O O Hf O O Hf O O Hf Hf Hf Hf O O O O O Hf O O O O O Hf O Hf Hf Hf O Hf O Hf Hf O O O Hf O Hf Hf O O O O Hf O O O O O O Hf O O Hf O O Hf O O Hf Hf O O O O P O O O Be Be P O O O Be O P Be O O O O O P O", "tags": "1000110001011011010110111001100111110001110011100010011110000100000001001121121222111222111222112121122121211221121121122122122221122211211222111111111111111111111111", "positions_angstrom": [[1.661, 3.564, 10.072], [8.499, 0.38, 6.519], [6.005, 5.307, 8.111], [9.253, 5.872, 7.054], [8.11, 4.144, 12.493], [6.958, 3.626, 9.995], [2.183, 1.842, 8.3], [8.112, 10.235, 7.962], [0.698, 2.908, 6.38], [6.054, 9.783, 9.964], [9.8, 2.844, 7.227], [1.766, 7.467, 15.285], [1.06, 2.163, 9.424], [5.594, 0.103, 7.493], [2.591, 5.903, 10.878], [9.161, 2.55, 10.848], [1.512, 9.627, 7.969], [5.423, 9.245, 11.605], [10.091, 1.973, 8.563], [9.338, 6.802, 9.967], [4.329, 4.088, 9.87], [7.318, 10.379, 5.507], [4.364, 10.343, 12.014], [2.948, 4.332, 10.752], [6.864, 9.526, 12.273], [7.854, 5.862, 6.222], [1.434, 7.113, 6.205], [9.173, 10.424, 11.406], [2.644, 8.325, 9.964], [1.994, 0.681, 5.939], [9.397, 4.352, 7.593], [8.358, 9.121, 11.892], [9.996, 1.335, 11.56], [1.846, 7.332, 11.011], [0.364, 9.412, 14.495], [4.963, 7.748, 11.81], [5.011, 2.874, 6.304], [5.503, 6.865, 6.004], [4.252, 7.87, 6.012], [8.992, 5.268, 10.346], [3.737, 1.403, 14.138], [0.84, 1.135, 10.633], [9.069, 6.907, 8.318], [4.816, 9.271, 5.296], [8.448, 7.915, 10.794], [5.702, 1.744, 15.718], [6.806, 4.259, 13.433], [2.5, 8.381, 8.36], [2.096, 2.129, 6.695], [8.59, 2.023, 6.497], [5.004, 2.384, 14.411], [5.71, 4.23, 5.723], [5.738, 3.947, 8.988], [1.726, 8.497, 14.071], [6.004, 5.517, 12.954], [8.301, 3.914, 10.92], [0.349, 7.144, 10.409], [1.685, 7.072, 7.824], [0.053, 6.23, 6.086], [9.991, 10.393, 6.213], [1.025, 9.971, 6.438], [6.103, 2.758, 13.284], [6.66, 10.376, 8.675], [6.28, 5.552, 6.51], [3.852, 8.416, 7.479], [5.303, 1.534, 5.422], [3.381, 3.003, 6.27], [5.571, 2.79, 7.849], [1.128, 8.597, 5.61], [4.316, 3.888, 14.586], [5.718, 0.02, 5.87], [2.946, 6.941, 5.519], [9.354, 3.124, 19.072], [7.791, 0.438, 16.679], [6.411, 9.237, 21.884], [9.336, 0.063, 17.943], [1.709, 9.895, 17.126], [6.409, 3.991, 21.885], [0.813, 4.23, 17.239], [8.162, 3.664, 23.696], [8.161, 8.916, 23.697], [4.659, 5.105, 22.179], [8.669, 8.959, 15.911], [0.105, 7.411, 18.235], [9.96, 1.4, 19.556], [9.91, 9.239, 21.881], [1.168, 1.222, 23.644], [8.16, 10.354, 22.171], [2.039, 7.803, 17.242], [2.281, 3.817, 18.599], [9.887, 4.963, 18.662], [9.913, 1.264, 21.69], [4.662, 1.222, 23.643], [2.908, 3.992, 21.886], [6.368, 3.871, 17.316], [6.343, 9.337, 17.347], [4.662, 10.352, 22.172], [4.563, 0.0, 20.024], [1.158, 3.662, 23.704], [8.293, 0.007, 20.119], [7.315, 4.34, 15.008], [6.41, 6.515, 21.694], [2.91, 7.768, 23.276], [5.27, 8.039, 19.698], [2.91, 2.516, 23.271], [5.061, 2.292, 17.681], [9.911, 2.518, 23.272], [2.76, 6.059, 18.205], [2.496, 0.845, 15.934], [1.156, 8.916, 23.698], [1.16, 5.103, 22.178], [9.688, 8.866, 19.205], [9.002, 0.483, 14.753], [2.913, 1.269, 21.684], [7.849, 8.145, 19.424], [3.554, 7.0, 19.773], [4.656, 3.662, 23.7], [6.592, 6.433, 19.435], [2.691, 0.135, 19.124], [9.914, 3.988, 21.885], [8.153, 1.226, 23.641], [1.058, 4.817, 19.923], [1.166, 6.475, 23.648], [1.159, 10.355, 22.171], [8.254, 5.416, 19.903], [2.915, 6.518, 21.691], [2.909, 9.243, 21.889], [9.91, 6.514, 21.694], [8.162, 6.474, 23.649], [4.041, 3.053, 19.124], [6.382, 9.808, 19.432], [6.409, 1.265, 21.685], [4.662, 8.912, 23.697], [6.411, 7.766, 23.276], [2.919, 2.827, 16.684], [0.717, 10.158, 19.982], [9.911, 7.771, 23.273], [2.551, 8.604, 19.155], [3.822, 0.636, 17.525], [6.408, 2.517, 23.269], [8.162, 5.104, 22.176], [4.661, 6.472, 23.653], [1.432, 1.9, 19.054], [8.252, 2.449, 16.395], [10.43, 1.718, 13.016], [9.334, 9.445, 14.658], [1.701, 7.967, 12.521], [0.855, 1.923, 15.516], [2.767, 9.738, 14.265], [3.647, 0.094, 13.294], [4.922, 6.556, 12.829], [7.645, 3.878, 16.459], [4.101, 8.149, 16.989], [3.12, 3.853, 12.338], [4.859, 5.469, 20.035], [1.504, 3.476, 15.934], [6.177, 6.827, 17.475], [3.157, 4.587, 13.779], [10.281, 1.552, 14.474], [1.89, 4.333, 14.555], [6.619, 1.086, 18.262], [8.613, 4.9, 17.024], [5.896, 8.058, 15.202], [8.897, 8.67, 13.386], [5.607, 8.026, 16.645], [3.547, 6.028, 13.528]]}, "structure_after_r2SCAN": {"cell_angstrom": [10.5, 10.5, 29.0], "elements": "O Si O Si O O O O O O Si O Si O O O O Si O Si O O O Si O O Si O O O O Si Si Si O O Si O Si O O O O O O O Si Si Si O Si O Si Si O Si O O O O Si O Si Si O O O O O O Si O O Hf O O O O O O O Hf O O Hf O O Hf Hf Hf Hf O O O O O Hf O O O O O Hf O Hf Hf Hf O Hf O Hf Hf O O O Hf O Hf Hf O O O O Hf O O O O O O Hf O O Hf O O Hf O O Hf Hf O O O O P O O O Be Be P O O O Be O P Be O O O O O P O", "tags": "1000110001011011010110111001100111110001110011100010011110000100000001001121121222111222111222112121122121211221121121122122122221122211211222111111111111111111111111", "positions_angstrom": [[1.652, 3.555, 10.051], [8.499, 0.38, 6.519], [6.005, 5.307, 8.111], [9.253, 5.872, 7.054], [8.124, 4.033, 12.446], [6.967, 3.627, 9.963], [2.183, 1.842, 8.3], [8.112, 10.235, 7.962], [0.698, 2.908, 6.38], [6.111, 9.715, 9.948], [9.8, 2.844, 7.227], [1.674, 7.262, 15.019], [1.062, 2.16, 9.417], [5.594, 0.103, 7.493], [2.605, 5.875, 10.722], [9.166, 2.541, 10.722], [1.512, 9.627, 7.969], [5.514, 9.202, 11.613], [10.091, 1.973, 8.563], [9.333, 6.785, 9.938], [4.323, 4.051, 9.81], [7.318, 10.379, 5.507], [4.429, 10.324, 11.862], [2.964, 4.313, 10.697], [6.958, 9.553, 12.28], [7.854, 5.862, 6.222], [1.434, 7.113, 6.205], [9.162, 10.42, 11.211], [2.678, 8.321, 9.939], [1.994, 0.681, 5.939], [9.397, 4.352, 7.593], [8.391, 9.109, 11.727], [9.967, 1.325, 11.455], [1.859, 7.276, 10.899], [0.514, 9.362, 14.242], [5.097, 7.722, 11.917], [5.011, 2.874, 6.304], [5.503, 6.865, 6.004], [4.252, 7.87, 6.012], [9.0, 5.262, 10.34], [3.66, 1.328, 13.901], [0.855, 1.109, 10.598], [9.069, 6.907, 8.318], [4.816, 9.271, 5.296], [8.386, 7.921, 10.626], [5.68, 1.607, 15.441], [6.768, 4.124, 13.316], [2.5, 8.381, 8.36], [2.096, 2.129, 6.695], [8.59, 2.023, 6.497], [4.942, 2.289, 14.191], [5.71, 4.23, 5.723], [5.738, 3.947, 8.988], [1.831, 8.36, 13.902], [6.036, 5.43, 12.899], [8.314, 3.894, 10.876], [0.345, 7.142, 10.335], [1.685, 7.072, 7.824], [0.053, 6.23, 6.086], [9.991, 10.393, 6.213], [1.025, 9.971, 6.438], [6.006, 2.668, 13.026], [6.66, 10.376, 8.675], [6.28, 5.552, 6.51], [3.852, 8.416, 7.479], [5.303, 1.534, 5.422], [3.381, 3.003, 6.27], [5.571, 2.79, 7.849], [1.128, 8.597, 5.61], [4.343, 3.801, 14.488], [5.718, 0.02, 5.87], [2.946, 6.941, 5.519], [9.472, 2.714, 18.711], [7.949, 0.023, 16.376], [6.511, 8.776, 21.44], [9.478, -0.338, 17.575], [1.792, 9.581, 16.844], [6.508, 3.53, 21.441], [0.887, 3.903, 16.978], [8.261, 3.203, 23.252], [8.261, 8.455, 23.253], [4.759, 4.644, 21.735], [8.826, 8.606, 15.548], [0.229, 7.018, 17.965], [10.107, 0.994, 19.129], [10.01, 8.778, 21.436], [1.267, 0.761, 23.2], [8.259, 9.892, 21.726], [2.078, 7.469, 16.951], [2.444, 3.45, 18.261], [10.019, 4.577, 18.37], [10.013, 0.803, 21.245], [4.761, 0.761, 23.199], [3.007, 3.531, 21.442], [6.552, 3.522, 17.277], [6.404, 8.884, 16.769], [4.761, 9.891, 21.727], [4.715, -0.487, 19.598], [1.258, 3.201, 23.26], [8.392, -0.523, 19.691], [7.223, 4.04, 14.894], [6.51, 6.054, 21.25], [3.009, 7.307, 22.831], [5.402, 7.526, 19.193], [3.009, 2.054, 22.827], [5.233, 1.87, 17.445], [10.01, 2.057, 22.828], [2.854, 5.688, 17.81], [2.515, 0.599, 15.695], [1.255, 8.454, 23.254], [1.26, 4.642, 21.734], [9.772, 8.413, 18.985], [9.04, 0.22, 14.47], [3.012, 0.808, 21.239], [7.94, 7.629, 18.914], [3.655, 6.576, 19.375], [4.756, 3.201, 23.255], [6.664, 5.88, 18.885], [2.824, -0.216, 18.794], [10.013, 3.526, 21.441], [8.253, 0.764, 23.197], [1.204, 4.441, 19.576], [1.266, 6.014, 23.203], [1.259, 9.894, 21.726], [8.308, 4.955, 19.518], [3.014, 6.057, 21.247], [3.008, 8.782, 21.445], [10.009, 6.053, 21.25], [8.262, 6.013, 23.205], [4.116, 2.528, 18.858], [6.488, 9.26, 19.002], [6.508, 0.804, 21.241], [4.761, 8.451, 23.253], [6.511, 7.305, 22.832], [2.978, 2.552, 16.408], [0.861, 9.742, 19.589], [10.01, 7.31, 22.829], [2.739, 8.234, 18.779], [3.925, 0.302, 17.168], [6.508, 2.056, 22.825], [8.262, 4.643, 21.732], [4.76, 6.011, 23.209], [1.54, 1.526, 18.673], [8.301, 2.097, 16.094], [10.326, 1.736, 12.912], [9.492, 9.224, 14.363], [1.751, 7.888, 12.373], [0.869, 1.697, 15.315], [2.933, 9.539, 14.1], [3.667, 0.006, 13.117], [5.181, 6.686, 13.208], [7.728, 3.531, 16.264], [4.14, 7.759, 16.508], [3.17, 3.87, 12.258], [4.934, 5.002, 19.567], [1.55, 3.217, 15.684], [6.223, 6.384, 16.913], [3.205, 4.561, 13.717], [10.238, 1.409, 14.339], [1.917, 4.219, 14.423], [6.739, 0.574, 17.901], [8.744, 4.556, 16.725], [5.788, 7.519, 14.641], [9.133, 8.488, 13.053], [5.62, 7.587, 16.14], [3.605, 6.002, 13.571]]}, "run_times": ["melt and quench of 2 cells with the learned potential PET-MAD, 64 runs (166 atoms): 2,256 to 5,092 s each on 4 vCPUs (AMD EPYC, Intel Xeon).", "r²SCAN relaxation, 126 runs (166 atoms): 120 to 810 s each on 16 vCPUs (AMD EPYC, Intel Xeon).", "HSE06 single point, 4 runs (166 atoms): 592 to 668 s each on 16 vCPUs (AMD EPYC, Intel Xeon)."]}